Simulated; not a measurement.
{"formula": "CaAu2Al3", "space_group": "C2/m", "property": "optical response and colour of a metal", "method": {"name": "r²SCAN", "program": "dft", "known_error": "In our tests on 21 metals, its reflectance near 633 nm missed the measured one by 4 percentage points in the median, but by 19 to 28 in copper, TiN and AuAl₂, and in an earlier test by 38 in VN."}, "notes": ["The spectrum is that of independent particles, without local fields or spin–orbit coupling. The free electrons' damping isn't calculated, but taken as 0.1 eV. The transitions between bands are smeared by 0.1 eV, and their lifetimes, which would smooth peaks and dips, are left out.", "A reflectance is a flat surface's at normal incidence, and the colour is that of its mirror reflection in daylight. They and ε are means over polarisations. The film is free-standing and has that mean ε, and the sunlight is AM1.5G. The sphere is far smaller than the wavelength, and a value for a range is a mean over photon energy. The dip is the lowest clear local minimum from 390 to 750 nm, and its place is only rough.", "r²SCAN puts the filled d bands of Au too high, so any transitions from them begin too low, in a true metal by some tenths of an eV.", "The lowest plasmon is taken as the first energy at which ε₁ rises through zero with an ε₂ under 2, or under 5 if that zero is sharp. The strongest peak of energy loss can lie far higher. Over 8 eV ε₁ often grazes zero, so the plasmon can be many eV wide, and another zero could have counted. Its energy hasn't been tested against measurement."], "structure": {"cell": {"a": 15.094, "b": 4.228, "c": 8.383, "beta": 114.41}, "sites": [["Ca", "4i", 0.1411, 0, 0.0866], ["Au", "4i", 0.1746, 0, 0.6361], ["Au", "4i", 0.488, 0, 0.8277], ["Al", "4i", 0.0135, 0, 0.346], ["Al", "4i", 0.3245, 0, 0.5559], ["Al", "4i", 0.3685, 0, 0.2448]], "relaxed_in": "r²SCAN", "starting_structure": "a calculated one from the Alexandria database"}, "values": {"unscreened_plasma_energy_of_free_electrons_eV": 4.96, "least_unscreened_plasma_energy_over_polarisations_eV": 3.91, "polarisation_of_plasmon_and_onset": "in the direction in which the crystal conducts best", "lowest_plasmon_eV": 13.33, "interband_onset_eV": null, "reflectance_percent": {"450 nm": 46, "550 nm": 53, "633 nm": 64, "650 nm": 65}, "permittivity_at_633_nm": {"ε1": -8.0, "ε2": 13}, "dip_in_reflectance": {"wavelength_nm": 450, "reflectance_percent": 46}, "interband_ε2": {"0.5 eV": 69, "0.75 eV": 43, "1 eV": 32, "1.25 eV": 25, "1.5 eV": 19, "2 eV": 12, "3 eV": 13, "5 eV": 4.8}, "plasmonic_quality_−ε1/ε2_at_633_nm": 0.62, "colour_CIELAB": {"L*": 79, "a*": 7, "b*": 8, "C*": 11}, "sunlight_absorbed_by_an_opaque_piece_percent": 35, "daylight_through_a_10_nm_film_percent": 37, "width_of_hyperbolic_range_eV": 0.0, "absorption_of_a_small_sphere_in_water_um2_per_um3": {"400 to 700 nm": 21, "700 to 1350 nm": 4.7}, "mean_interband_ε2_from_800_to_2500_nm": 35}, "ground_state": {"method": "r²SCAN", "program": "dft", "energy_above_hull_meV_per_atom": 86, "magnetic_order": "none"}, "notes_on_the_results": {"notes": ["The free electrons' plasma energy is 4.96 eV (5.9 along b, 4.9 at 22° from a and 3.9 at 47° from c). The plasmon is given for light polarised in the direction in which the crystal conducts best. That polarisation's ε₁ first rises through zero at 2.47 eV, but with an ε₂ of 8.9 that is too damped to count as a plasmon. The lowest zero that is sharp, or has little loss, is the plasmon at 13.33 eV.", "Up to 8 eV, the mean ε₂ of the transitions between bands has a local peak of 13 at 3.0 eV. For light polarised in the direction in which the crystal conducts best, the ε₂ of the transitions between bands is already over 1 at 0.3 eV, the lowest energy that is looked at, so no onset is given. A clear window, in which it stays under 1 just above the plasmon, is looked for only where the plasmon lies under 5 eV.", "At 633 nm, by axis, ε is −11 + 16i along a, −9.3 + 7.7i along b and −3.9 + 15i perpendicular to the ab plane. Depending on the polarisation, the reflectance runs from 55 to 69%, a contrast of 14 points.", "The absorption of a small sphere of it in water has no strong, clear peak between 0.5 and 5 eV, but rises to 111 μm² per μm³ by 5 eV. The sphere's plasmon needs ε₁ near −3.5 and a small ε₂.", "From 2.39 eV to 2.97 eV, ε₁ is negative for one polarisation and positive for another, and that is the widest of several such stretches. But to count as hyperbolic it has to be larger in size than ε₂ in both, and no such range is 0.05 eV wide. Within that stretch it comes nearest at 2.84 eV, where ε is −3.1 + 13i at 25° from a and 1.7 + 13i along b.", "The remaining notes are on the crystal's structure and ground state.", "Another structure of this formula, one from Alexandria in space group C2/m too but with its atoms arranged differently, lies 63 meV per atom below the crystal."]}, "run_times": {"this_property": ["r²SCAN single point with independent-particle optics (12 atoms, 288 k-points, 139 bands, k·p interpolation between the k-points): 51 s on 16 vCPUs (Intel Xeon)."]}}